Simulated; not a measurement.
{"formula": "RbGdSe2", "space_group": "R-3m", "property": "magnetocrystalline anisotropy and orbital moments", "method": {"name": "r²SCAN with spin–orbit coupling, in the projected form, by second variation, and then self-consistently", "program": "dft", "known_error": "On insulators of Gd and Eu in our tests, the results that passed our checks missed the measured anisotropy by up to 0.4 meV for each such atom. r²SCAN has no unique form for spins that can tilt. On 60 random magnets with small cells, in the DFT code but with older PAW data and coarser k-meshes, the spin–orbit part in its multicollinear form, which we trust less, differed from the projected form's by a median of 21%, and had the other sign for 6."}, "notes": ["These values belong to the calculated collinear order, which may well not be the real one, and another order would have others.", "A half-filled f shell has next to no orbital moment, so its own anisotropy is small. In our tests on gadolinium and on compounds of it and of europium, the results that passed our checks missed the measured anisotropy by up to 0.4 meV for each such atom in insulators, in r²SCAN, and by up to 1.8 in metals, in PBEsol.", "The anisotropy is for 0 K, and includes the dipolar energy. We haven't tested the orbital moments against measurements.", "The remaining notes are on the crystal's structure and ground state.", "The gap in r²SCAN+rVV10 is typically 20 to 30% too narrow, by our tests.", "r²SCAN+rVV10 can choose the wrong magnetic order, or give one to a crystal that really has none."], "values": {"anisotropy_constant_MJ_per_m3": 0.14, "anisotropy_energy_meV_per_magnetic_atom": 0.11, "easy_axis": "[0.16 0.31 1]", "hard_axis": "[0.50 1 −0.01]", "direction_is_clear_of_the_known_error": false, "orbital_moments_μB": {"spins along [0.16 0.31 1]": {"Gd": 0.02}, "spins along a": {"Gd": 0.018}}}, "structure": {"cell": {"a": 4.242, "c": 23.685}, "sites": [["Rb", "3a", 0, 0, 0], ["Gd", "3b", 0, 0, 0.5], ["Se", "6c", 0, 0, 0.233]], "relaxed_in": "r²SCAN+rVV10", "starting_structure": "a measured one from the Crystallography Open Database"}, "ground_state": {"method": "r²SCAN+rVV10", "program": "dft", "energy_above_hull_meV_per_atom": 0, "magnetic_order": "antiferromagnetic"}, "notes_on_the_results": {"notes": ["In the calculated order, spins are opposed in 2/3 of the Gd–Gd pairs at 4.24 Å. The real crystal's pattern can be another.", "Spin–orbit coupling is added to the collinear state by second variation, and then self-consistently. In r²SCAN the spin moments within atomic spheres are Gd ±6.99 μB. Without spin–orbit coupling, and on a rough k-mesh, the gap is about 2.3 eV. With the coupling, the narrowest in the self-consistent runs is 2.18 eV.", "The easiest direction comes out as [0.16 0.31 1]. Spins along a cost 0.111 meV per magnetic atom more, and along [0.50 1 −0.01], the hardest, 0.325. The barrier between the first two is K = 0.144 MJ/m³, to within about 0.002 from the k-points and their smearing. K is less than semilocal functionals can miss by for half-filled f shells, so which direction is easier isn't settled. The order has less symmetry than the crystal, and this is for the domain whose spins are reversed by the shortest step along [110] and kept by that along a.", "In meV per magnetic atom, the energy along a less that along [0.16 0.31 1] is made of +0.157 from spin–orbit coupling in second variation, −0.008 from making it self-consistent and −0.038 from the dipolar fields between the atoms (without a sample's shape). Half the change in each element's spin–orbit energy is Rb +0.000, Gd +0.096, Se +0.054. That splits what two elements cause together equally between them, and would add up to the first part if second order were exact.", "Orbital moments are means over a site's atoms, projected on orthogonalised (Löwdin) atomic orbitals, in second variation, and positive where parallel to the atom's spin.", "The dipolar part is summed over the spin density of the run without spin–orbit coupling. It leaves out each atom's field on itself, taking an atom to be all the points that lie nearest to it.", "In its projected form, r²SCAN sees the spin density only along the direction that is being tested, so a tilt of the spins away from that direction has no exchange field.", "The finest k-mesh has 288 points, with a smearing of 0.05 eV. The directions are compared by their free energies at that smearing. The PAW data and the cutoff, of 495 eV, are the defaults of the DFT code."]}, "run_times": {"this_property": ["r²SCAN single point (8 atoms, 36 k-points, spin-polarised): 4 s on 16 vCPUs (Intel Xeon).", "NumPy and SciPy, dipolar sum over the spin density: 2 s on 16 vCPUs (Intel Xeon).", "r²SCAN single point with force-theorem magnetic anisotropy, continued from the converged state, 2 runs (8 atoms, 36 k-points, spin-polarised): 11 s and 31 s (288-point k-mesh for the non-self-consistent bands) on 16 vCPUs (Intel Xeon).", "r²SCAN+SOC single point, 4 runs (8 atoms, 288 k-points, non-collinear): 47 to 51 s each on 16 vCPUs (Intel Xeon), summing to 3.3 min.", "Together these used 66 vCPU-minutes."]}}